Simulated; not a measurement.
{"formula": "BP", "crystal": "BP", "space_group": "F-43m", "property": "how much a point defect lowers the lattice thermal conductivity", "of": {"defect": "As on B's site", "site": "4a (0, 0, 0)", "charge": 2, "unpaired_electrons": 0, "guest's_distance_from_that_site_in_r²SCAN_Å": 0.01, "masses_amu": {"As": 74.9, "B": 10.8}, "1e20_per_cm3_as_percent_of_the_atoms": 0.12}, "series": ["Defects on B's site in BP, at a charge of +2, as scatterers of heat", "As on B's site in BP, at each charge, as a scatterer of heat", "As on B's site in different crystals, at a charge of +2, as a scatterer of heat"], "method": {"programs": "VASP 6.6.1 for the forces, phono3py 4.13 for three-phonon scattering and the Boltzmann equation, FourPhonon 1.3 for four-phonon scattering, and our own scripts for the sum over the three lowest branches, isotope scattering (by Tamura's formula), relaxations, force constants and T-matrix", "steps": ["The defect's spin and starting structure were taken from a separate search of ours in VASP, among several structures. By that search's energies in r²SCAN, set against HSE06's band edges, this is its stable charge for Fermi levels from 0 to 0.98 eV above the valence-band top, in a gap of 1.96 eV.", "It was relaxed in r²SCAN in supercells of 64 and 216 sites, and from r²SCAN's structure in HSE06 and in PBEsol in 64, each at that method's own lattice constants, in a uniform background charge. Since one k-point can distort a defect in the small supercell, r²SCAN relaxed it there with 4 symmetric ones, and the force that one alone then leaves was taken out of the other two methods' relaxations. Its distances and stretching constants are given for the large supercell in r²SCAN, and for the small one in the other two.", "In each of those, force constants were calculated for the guest and its first neighbours, and for any far-moved or spin-bearing atoms and their neighbours, by moves of ±0.02 Å, with symmetry used for equivalent atoms. In r²SCAN's small supercell that was done for the nearest 17 atoms, out to about the second neighbours, and every method takes the outer ones' part from there. HSE06 and PBEsol take the change from the small supercell to the large one from r²SCAN. Further out, to about 9 Å, the change in the force constants comes from the defect's strain and the pure crystal's third-order constants.", "Each phonon's rate of scattering is the T-matrix's, which holds to all orders for one defect in an endless crystal (after Mingo and others, 2010). It's averaged over the defect's orientations, multiplied by the concentration, and added to the phonon's other rates. A rate that is given for a frequency is a weighted mean over the phonons within about 12% of it, each scaled to it as the fourth power (or within about 20% and as the square, for the pure crystal's). So near a sharp resonance it can be far from the rate at that very frequency. Mass and bonds interfere, so their separate parts don't add up to the whole. A resonance here is a frequency at which one scattering channel's phase shift rises through an odd multiple of π/2, where that channel scatters as strongly as it can. It may be sharp or very broad, and is counted only if the shift goes on by at least 0.1π before it falls back. The shifts are found with the crystal's spectrum smoothed over about 0.2% of its highest frequency, so a resonance that needs a sharper feature of that spectrum, such as a flat band's edge, isn't counted. In 200 tests on coarser grids of frequencies and wavevectors, 96% gave the same result within 3%. In the others the lowest resonance moved by up to 60%, or was found on only one grid.", "The pure crystal was relaxed in each method, at 0 K and with no thermal expansion. HSE06's was relaxed in r²SCAN with the hybrid's change in the forces and stress added, as found in a supercell of 64 atoms.", "Its harmonic force constants come from moving each atom by ±0.02 Å, in r²SCAN in a supercell of 216 atoms. HSE06's and PBEsol's are those, plus the method's own difference from r²SCAN in 64 atoms. Each supercell has one k-point, away from Γ, and a cutoff of 420 eV. The dipoles' long-range part has VASP's Born charges in PBEsol, and the electronic permittivity in r²SCAN from our DFT code.", "Its third- and fourth-order constants were fitted to the forces in small, randomly shaken supercells, in r²SCAN and in PBEsol. HSE06 has no fit of its own. It takes r²SCAN's, with the third order multiplied by 1.04, the ratio of the two methods' cubic forces in one shaken supercell.", "The conductivity is the lattice's alone, with three-phonon, four-phonon and natural isotope scattering, and is a mean over directions unless one is named. Relaxation times were summed over a mesh of 29,791 wavevectors, except in the three lowest branches, which our own script summed over 6,000 distinct ones that crowd towards Γ. There the three- and four-phonon rates are interpolated, with the three-phonon ones near Γ calculated on meshes two and four times as fine. For longer waves than were calculated, both are taken to fall as the square of the frequency. What the full solution of the Boltzmann equation adds to the relaxation times' result was taken from a mesh of 9,261 wavevectors, and the tunnelling between branches was added."], "known_error": "This method missed our pass mark against measurements at 300 K. For 11 impurities that give few free carriers, r²SCAN's added thermal resistivity is typically off by a factor of 1.6, either way, where the mark was 1.5. The worst three are off by 2.5 to 3, and the conductivity itself typically by 22%. Of 21 pairs of their samples that differ clearly, 15 are in the right order. A twelfth impurity gave no result. It's much worse for dopants that give free carriers. For five in Si, 3C-SiC and GaN, the measured added resistivity is typically four times r²SCAN's, and can be far more, probably because the carriers' own scattering is left out. So these values aren't those of a crystal with that many free carriers. The change in the force constants is cut off beyond the nearest atoms, in every method alike. Against r²SCAN's own forces for a frozen sound wave, on ten dopants, that put the bonds' part of the scattering off by about 10% in the middle of the acoustic band, and by a typical factor of 1.5 (2.7 at worst) at the lowest frequencies tested, either way. Against published calculations of 12 defects, r²SCAN's added resistivity is within 40% for nine. For three shallow dopants it's about two to four times smaller than theirs, which we haven't explained."}, "results": {"r²SCAN": {"mean_conductivity_at_300_K_without_free_carriers_W_per_m_K": {"pure": 452, "1e17 per cm³": 447, "1e18 per cm³": 418, "1e19 per cm³": 314, "1e20 per cm³": 158, "1e21 per cm³": 56.6}, "defects_per_cm3_that_lower_it_by": {"a tenth": 1.5e+18, "half": 3.6e+19}, "with_1e20_defects_per_cm3": {"fall_at_300_K_percent": 65, "added_thermal_resistivity_at_300_K_m_K_per_kW": 4.1, "conductivity_at_300_K_with_part_of_the_scattering_W_per_m_K": {"the change of mass alone": 159, "the change of the bonds alone": 326}, "other_conductivities_W_per_m_K": {"at 200 K": {"pure": 903, "with_defects": 253}, "at 400 K": {"pure": 297, "with_defects": 120}, "at 600 K": {"pure": 177, "with_defects": 84.9}, "with boundaries that limit free paths to 20 nm, at 300 K": {"pure": 34.1, "with_defects": 26.8}, "with boundaries that limit free paths to 100 nm, at 300 K": {"pure": 105, "with_defects": 58.5}, "with boundaries that limit free paths to 1000 nm, at 300 K": {"pure": 272, "with_defects": 96.8}}, "below_which_half_of_the_heat_is_carried_by_relaxation_times_at_300_K": {"frequency_THz": {"pure": 5.7}, "free_path_nm": {"pure": 540}}, "mean_scattering_rates_of_phonons_at_300_K_per_ns": {"1.5 THz": {"by_the_defects": 0.18, "by_their_mass_alone": 0.16, "by_their_bonds_alone": 0.011, "in_the_pure_crystal": 2.3}, "2 THz": {"by_the_defects": 0.64, "by_their_mass_alone": 0.59, "by_their_bonds_alone": 0.035, "in_the_pure_crystal": 4.8}, "3 THz": {"by_the_defects": 5.0, "by_their_mass_alone": 4.3, "by_their_bonds_alone": 0.2, "in_the_pure_crystal": 7.2}, "4 THz": {"by_the_defects": 40, "by_their_mass_alone": 27, "by_their_bonds_alone": 0.79, "in_the_pure_crystal": 6.8}, "6 THz": {"by_the_defects": 170, "by_their_mass_alone": 250, "by_their_bonds_alone": 8.9, "in_the_pure_crystal": 15}, "8 THz": {"by_the_defects": 100, "by_their_mass_alone": 84, "by_their_bonds_alone": 58, "in_the_pure_crystal": 36}}}, "lowest_resonance": {"frequency_THz": 5.2}, "the_guest's_neighbours": [{"to": "4 P", "distance_Å": 2.23, "stretching_constant_eV_per_Å2": 12.1}], "B's_neighbours_in_the_pure_crystal": [{"to": "4 P", "distance_Å": 1.96, "stretching_constant_eV_per_Å2": 9.3}], "principal_stiffnesses_against_moving_that_atom_alone_eV_per_Å2": {"As": [22.1, 22.1, 22.1], "B in the pure crystal": [19.9, 19.9, 19.9]}}, "HSE06": {"mean_conductivity_at_300_K_without_free_carriers_W_per_m_K": {"pure": 513, "1e17 per cm³": 508, "1e18 per cm³": 474, "1e19 per cm³": 351, "1e20 per cm³": 173, "1e21 per cm³": 61.6}, "defects_per_cm3_that_lower_it_by": {"a tenth": 1.4e+18, "half": 3.3e+19}, "with_1e20_defects_per_cm3": {"fall_at_300_K_percent": 66, "added_thermal_resistivity_at_300_K_m_K_per_kW": 3.8, "conductivity_at_300_K_with_part_of_the_scattering_W_per_m_K": {"the change of mass alone": 173, "the change of the bonds alone": 356}, "other_conductivities_W_per_m_K": {"at 200 K": {"pure": 1010, "with_defects": 275}, "at 400 K": {"pure": 339, "with_defects": 131}, "at 600 K": {"pure": 202, "with_defects": 93.3}, "with boundaries that limit free paths to 20 nm, at 300 K": {"pure": 35.3, "with_defects": 27.8}, "with boundaries that limit free paths to 100 nm, at 300 K": {"pure": 112, "with_defects": 61.8}, "with boundaries that limit free paths to 1000 nm, at 300 K": {"pure": 305, "with_defects": 104}}, "below_which_half_of_the_heat_is_carried_by_relaxation_times_at_300_K": {"frequency_THz": {"pure": 5.9}, "free_path_nm": {"pure": 550}}, "mean_scattering_rates_of_phonons_at_300_K_per_ns": {"1.5 THz": {"by_the_defects": 0.17, "by_their_mass_alone": 0.16, "by_their_bonds_alone": 0.011, "in_the_pure_crystal": 2.2}, "2 THz": {"by_the_defects": 0.62, "by_their_mass_alone": 0.57, "by_their_bonds_alone": 0.035, "in_the_pure_crystal": 4.2}, "3 THz": {"by_the_defects": 4.9, "by_their_mass_alone": 4.2, "by_their_bonds_alone": 0.2, "in_the_pure_crystal": 6.2}, "4 THz": {"by_the_defects": 39, "by_their_mass_alone": 26, "by_their_bonds_alone": 0.78, "in_the_pure_crystal": 6.6}, "6 THz": {"by_the_defects": 170, "by_their_mass_alone": 250, "by_their_bonds_alone": 9.0, "in_the_pure_crystal": 12}, "8 THz": {"by_the_defects": 100, "by_their_mass_alone": 84, "by_their_bonds_alone": 58, "in_the_pure_crystal": 32}}}, "lowest_resonance": {"frequency_THz": 5.2}, "the_guest's_neighbours": [{"to": "4 P", "distance_Å": 2.21, "stretching_constant_eV_per_Å2": 13.6}], "B's_neighbours_in_the_pure_crystal": [{"to": "4 P", "distance_Å": 1.96, "stretching_constant_eV_per_Å2": 10.1}], "principal_stiffnesses_against_moving_that_atom_alone_eV_per_Å2": {"As": [23.2, 23.2, 23.2], "B in the pure crystal": [21.0, 21.0, 21.0]}}, "PBEsol": {"mean_conductivity_at_300_K_without_free_carriers_W_per_m_K": {"pure": 475, "1e17 per cm³": 470, "1e18 per cm³": 438, "1e19 per cm³": 324, "1e20 per cm³": 161, "1e21 per cm³": 58.2}, "defects_per_cm3_that_lower_it_by": {"a tenth": 1.4e+18, "half": 3.3e+19}, "with_1e20_defects_per_cm3": {"fall_at_300_K_percent": 66, "added_thermal_resistivity_at_300_K_m_K_per_kW": 4.1, "conductivity_at_300_K_with_part_of_the_scattering_W_per_m_K": {"the change of mass alone": 162, "the change of the bonds alone": 323}, "other_conductivities_W_per_m_K": {"at 200 K": {"pure": 938, "with_defects": 258}, "at 400 K": {"pure": 314, "with_defects": 122}, "at 600 K": {"pure": 187, "with_defects": 86.2}, "with boundaries that limit free paths to 20 nm, at 300 K": {"pure": 33.5, "with_defects": 26.4}, "with boundaries that limit free paths to 100 nm, at 300 K": {"pure": 104, "with_defects": 58.2}, "with boundaries that limit free paths to 1000 nm, at 300 K": {"pure": 280, "with_defects": 97.1}}, "below_which_half_of_the_heat_is_carried_by_relaxation_times_at_300_K": {"frequency_THz": {"pure": 5.5}, "free_path_nm": {"pure": 600}}, "mean_scattering_rates_of_phonons_at_300_K_per_ns": {"1.5 THz": {"by_the_defects": 0.2, "by_their_mass_alone": 0.18, "by_their_bonds_alone": 0.013, "in_the_pure_crystal": 2.5}, "2 THz": {"by_the_defects": 0.74, "by_their_mass_alone": 0.66, "by_their_bonds_alone": 0.045, "in_the_pure_crystal": 4.5}, "3 THz": {"by_the_defects": 6.5, "by_their_mass_alone": 5.1, "by_their_bonds_alone": 0.27, "in_the_pure_crystal": 5.9}, "4 THz": {"by_the_defects": 72, "by_their_mass_alone": 35, "by_their_bonds_alone": 1.1, "in_the_pure_crystal": 6.4}, "6 THz": {"by_the_defects": 100, "by_their_mass_alone": 180, "by_their_bonds_alone": 19, "in_the_pure_crystal": 13}, "8 THz": {"by_the_defects": 93, "by_their_mass_alone": 74, "by_their_bonds_alone": 72, "in_the_pure_crystal": 41}}}, "lowest_resonance": {"frequency_THz": 4.9}, "the_guest's_neighbours": [{"to": "4 P", "distance_Å": 2.23, "stretching_constant_eV_per_Å2": 12.5}], "B's_neighbours_in_the_pure_crystal": [{"to": "4 P", "distance_Å": 1.96, "stretching_constant_eV_per_Å2": 9.5}], "principal_stiffnesses_against_moving_that_atom_alone_eV_per_Å2": {"As": [20.9, 20.9, 20.9], "B in the pure crystal": [19.6, 19.6, 19.6]}}}, "agreement": "At 300 K, 1e20 of these defects per cm³ lower the mean conductivity by 65% in r²SCAN, 66% in HSE06 and 66% in PBEsol. So the methods agree closely on the added resistivity, whose largest value is 1.07 times the smallest. Beside that of the B that it replaces, the guest's mean stiffness is 11% higher in r²SCAN, 11% higher in HSE06 and 7% higher in PBEsol. In every method the change of mass alone scatters more than that of the bonds. The lowest resonance is at 5.2 THz in r²SCAN, 5.2 THz in HSE06 and 4.9 THz in PBEsol.", "structure": {"host": {"cell_in_Å": {"r²SCAN": {"a": 4.532}, "HSE06": {"a": 4.516}, "PBEsol": {"a": 4.521}}, "sites_in_r²SCAN": [["B", "4a", 0.0, 0.0, 0.0], ["P", "4c", 0.25, 0.25, 0.25]], "starting_structure": "a measured one from the Crystallography Open Database"}, "the_guest's_place_in_r²SCAN_as_fractions_of_the_cell": [0.999, 0.999, 0.001], "nearby_atoms_in_r²SCAN_in_Å_from_the_guest_with_x_along_a_and_y_in_the_plane_of_a_and_b": [["As", 0.0, 0.0, 0.0], ["P", 1.29, 1.29, 1.28], ["P", -1.29, -1.29, 1.29], ["P", -1.28, 1.29, -1.29], ["P", 1.29, -1.28, -1.29], ["B", -2.3, -2.3, -0.01], ["B", -2.3, -0.01, -2.31], ["B", 2.31, -0.01, 2.3], ["B", 0.01, -2.3, 2.3], ["B", 2.31, -2.3, 0.01], ["B", -0.01, -2.3, -2.31], ["B", -2.3, 2.31, 0.01], ["B", -2.3, 0.01, 2.3], ["B", -0.01, 2.31, 2.3], ["B", 2.31, 2.31, -0.02], ["B", 0.02, 2.31, -2.31], ["B", 2.31, 0.02, -2.31]]}, "notes": {"on all the methods": ["These values are for this defect alone, spread at random, with no clusters or precipitates. The higher concentrations may be far more than the crystal can dissolve.", "A charged defect comes with free carriers or with other defects that balance its charge, and their own scattering is left out, as is any heat that carriers conduct. For a shallow dopant, the free carriers can scatter more than the dopant does.", "Spin–orbit coupling is left out.", "In r²SCAN, the added resistivity at 1e20 per cm³ changes by 0.25% without the finest mesh of wavevectors, by relaxation times, and by under 0.1% if the second neighbours' own force constants come from the strain alone.", "In the small supercell, one k-point leaves a force of up to 0.17 eV/Å in r²SCAN on the structure that was relaxed with several. So the defect feels its periodic images strongly there, and the other methods' differences from r²SCAN are less sure.", "The pure crystal's own force constants and scattering rates were calculated once beforehand, in 77 core-hours, which the runs below leave out.", "VASP prints its BRMIX warning once in a charged cell's first, rough run, since that starts from neutral atoms' density. That one is harmless."]}, "run_times": ["r²SCAN relaxation in VASP (64 atoms): 331 s on 32 vCPUs (AMD EPYC).", "r²SCAN relaxation in VASP, 2 runs (64 to 216 atoms): 38 to 589 s each on 16 vCPUs (Intel Xeon).", "r²SCAN force constants in VASP, 3 runs (64 to 216 atoms): 237 to 860 s each on 16 vCPUs (AMD EPYC).", "the change in the force constants, and the supercell's stability, 4 runs: 1 to 2 s each on 4 vCPUs (AMD EPYC, Intel Xeon).", "the T-matrix, and the Boltzmann equation in phono3py, 3 runs: 316 to 423 s each on 16 vCPUs (AMD EPYC, Intel Xeon).", "the scattering's phase shifts, for any resonances, 3 runs: 74 to 131 s each on 16 vCPUs (AMD EPYC, Intel Xeon).", "HSE06 relaxation in VASP (64 atoms): 145 s on 16 vCPUs (AMD EPYC).", "HSE06 force constants in VASP (64 atoms): 758 s on 16 vCPUs (AMD EPYC).", "PBEsol relaxation in VASP (64 atoms): 34 s on 16 vCPUs (AMD EPYC).", "PBEsol force constants in VASP (64 atoms): 96 s on 16 vCPUs (AMD EPYC)."]}